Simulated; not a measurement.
{"formula": "LaRuSn2", "space_group": "Cmcm", "property": "Mössbauer parameters", "of": {"nucleus": "99Ru"}, "method": {"name": "r²SCAN", "program": "dft", "known_error": "In our tests its isomer shifts missed 11 measured ones by 0.06 mm/s on average, of a range of 1.9."}, "notes": ["The parameters are for atoms at rest. Velocities are for the γ ray of 89.4 keV. The coupling is eQVzz, for the excited level's tabulated quadrupole moment Q of +231 mb (Stone, IAEA, INDC(NDS)-0833, 2021).", "The isomer shift is against Ru metal, from the density at the nucleus by a straight line that is fitted to the measured shifts of 11 sites. Four of those are complex ions, which we calculated in salts of our own choice. We haven't compared this nucleus's calculated couplings with measured ones.", "Spin–orbit coupling is left out, which can move the gradients at and beside Sn. In our tests it moved some heavy elements' by next to nothing, and Bi's in Bi₂Se₃ by over half.", "Where the asymmetry is near 1, the signs and Vzz's axis say little."], "caution": "The crystal's structure or ground state is in some doubt; see the notes after the results.", "structure": {"cell": {"a": 4.397, "b": 11.239, "c": 7.636}, "sites": [["La", "4c", 0, 0.0673, 0.25], ["Ru", "4c", 0, 0.7868, 0.25], ["Sn", "8f", 0, 0.3499, 0.0505]], "relaxed_in": "r²SCAN", "starting_structure": "a calculated one from the Alexandria database"}, "values": {"sites": {"Ru": {"isomer_shift_mm_per_s": -0.48, "quadrupole_coupling_mm_per_s": -0.37, "Vzz_1e21_V_per_m2": -4.76, "asymmetry": 0.86, "Vzz_axis": "along a"}}}, "ground_state": {"method": "r²SCAN", "program": "dft", "energy_above_hull_meV_per_atom": 18, "magnetic_order": "none"}, "notes_on_the_results": {"notes": ["By Löwdin's projections, Ru's d orbitals hold 7.58 electrons, and dxy + dx²−y² − (dxz + dyz)/2 − dz² is −0.12, with z along the axis of Vzz. These counts move charge from anions to cations, so they compare only between sites with like neighbours, and to about 0.03 electron. A positive imbalance makes Vzz more positive, but uneven p orbitals, which aren't counted, often outweigh it.", "The remaining notes are on the crystal's structure and ground state.", "Learned potentials relaxed some other structures of this formula and put them higher, and DFT didn't calculate them, so one may still be lower."]}, "run_times": {"this_property": ["r²SCAN single point with electric field gradients, 2 runs (8 atoms): 12 s (960 k-points) and 23 s (2,160 k-points) on 16 vCPUs (AMD EPYC).", "r²SCAN single point (8 atoms, 540 k-points): 37 s on 4 vCPUs (AMD EPYC).", "Together these used 12 vCPU-minutes."]}}